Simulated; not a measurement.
{"step": "(CH3)2NNH2* → CH3N(CH2)NH2* + H*", "covered_by": "Cl*, 6 in the cell, or 6.0 a nm²", "face": "Rh(111)", "about": "Part of a network of reactions for the thermal atomic layer deposition of Rh on itself. The slab was cut from the crystal at rev-vdW-DF2's lattice (a = 3.811 Å), and is 6.6 Å thick, with its lowest 50% of atoms held. In rev-vdW-DF2's tests of this slab with Cl, CO and an adatom, a finer k-mesh than the energies' moved an energy of adsorption by up to 0.01 eV (0.6%), a wider cell (where the site was the same) by 0.04 eV (2.1%), and more held layers by 0.06 eV (3.0%), where the percentages are of those energies' mean size. The clean slab has no moment in rev-vdW-DF2, but r²SCAN+rVV10 has a magnetic state that is 3 meV an atom lower, which isn't used.", "method": "Plane-wave PAW DFT in our DFT code. rev-vdW-DF2 made the structures and vibrations, from starts that learned potentials proposed, and r²SCAN+rVV10, optB88-vdW and RPBE are single points on those structures. optB88-vdW is close kin to rev-vdW-DF2, so their agreement shows little. RPBE has no dispersion, so it binds large fragments too weakly, to the slab and to each other. A star marks what is adsorbed. Energies are electronic, with no zero-point energy unless they say so. PET-MAD ran with D3 dispersion. The slab is Rh64, with its lowest 32 atoms held, in a cell of 1.01 nm² by 25 Å, with a dipole correction. Its k-mesh is 2×2 shifted for structures and 3×3 shifted for energies, which are extrapolated from a Gaussian smearing of 0.2 eV. Each energy had a search for lower electronic states. rev-vdW-DF2's also tested for a magnet, and the other methods have spin only where it found one. In a bond or a structure the slab's atoms are marked (s) and the layer's (l), and z is from the slab's highest atom under the layer alone. Atoms count as bonded within 1.22 times the sum of their covalent radii plus 0.1 Å, and hollows of different stacking aren't told apart. Wavenumbers are with the slab held still, so by the reduced mass the stretch of a bond to one of its atoms is too low, by up to about half where that atom is much the lighter. The layer is held still too, so the stretch of a heavy atom's bond to one of its light atoms can be several times too low. The layer's copies are spectators, and whatever the equation names is added to them. Every structure has that same count, which stay whole on the slab but are arranged anew, and its energy is taken against the layer alone, as its own search arranged it, which needn't be the lowest way. What is added can squeeze the spectators into the rest of a small cell, which can cost more than on a wide face at this coverage. Only a metal atom that is added, bare or in a complex, may bond to spectators, and not if one of its ligands is their like. Any other bond to one counts as another species, and so as another step. Whether such a layer would form, or last at a process's temperature, isn't tested here. Each reactant and product is at its lowest found, in a cell of its own with the whole layer.", "the_layer_alone_in_rev-vdW-DF2": {"copies_by_their_bonds": {"Cl to 3 Rh": 4, "Cl to 2 Rh": 2}}, "search": "The learned potential PET-MAD began 18 scans and 40 guesses with the bonds half made, tried tops in 112 further arrangements of the spectators, and refined the lowest. DFT tried 3 of its lowest paths, and a lower one may exist. Moves between sites, of the spectators too, are taken to be faster than the step.", "known_errors": ["Against 15 barriers of small molecules on Ru, Rh, Ir and NiAl, derived from measurements (three are those of functionals that match molecular beams, one of them RPBE), the mean absolute error was 0.41 eV (46% of the mean size) in rev-vdW-DF2, 0.50 (55%) in r²SCAN+rVV10, 0.35 (39%) in optB88-vdW and 0.16 (18%) in RPBE. On average rev-vdW-DF2 put the 7 from the gas 0.56 eV (77%) too low, the 5 splittings on the surface 0.29 eV (31%) too low and the 3 recombinations 0.28 eV (22%) too high. In rev-vdW-DF2, 29 differences between them of over 0.2 eV (0.87 on average) were 58% off, and 86% had the right sign. So rev-vdW-DF2 missed our pass mark (0.2 eV and 25%, with differences under 50% off and 85% right in sign). RPBE met it. Trends between faces are barely tested. No measured case had a halogen, a precursor or a large ligand, or was on Mo or a silicide.", "That check is of clean faces. Among spectators only two values were checked, water's binding among O on Ru and CO's barrier to burning among O on Rh (with 0.44 of a layer, against the measured 0.5), and the mean absolute error was 0.18 eV (20% of the mean size) in rev-vdW-DF2, 0.33 (37%) in r²SCAN+rVV10, 0.18 (21%) in optB88-vdW and 0.27 (30%) in RPBE. These are too few for a pass.", "A lower arrangement may exist. A fragment that is no step's reactant has seldom had such a start.", "Of 161 random states and tops on covered faces, a search twice as long from another seed found one lower by over 0.1 eV for 29 (18%), by 1.12 eV at most, and only a higher one for 25. It found one for 1 of the 2 that had none.", "In 14 random cases with no spin in the narrower cells, VASP's r²SCAN+rVV10 gave the saddles' heights over their two ends within 0.008 eV of this program's on average (1.0% of their mean size), and 0.04 eV at worst."], "outcome": "The top is a saddle that was converged on DFT's forces, with a negative curvature along its mode. DFT relaxations from its two sides gave the structures before and after it. Those could stop at 0.05 eV/Å, so either may be a shelf and no true minimum.", "top_above_the_reactants_eV": {"covered": {"rev-vdW-DF2": 0.66, "r²SCAN+rVV10": 0.64, "optB88-vdW": 0.79, "RPBE": 0.85, "range": "0.21 eV, 29% of their mean size (0.15 eV without RPBE)"}, "clean": {"rev-vdW-DF2": 0.7, "r²SCAN+rVV10": 0.67, "optB88-vdW": 0.81, "RPBE": 0.85}}, "top_above_the_free_molecule_eV": {"covered": {"rev-vdW-DF2": -0.86, "r²SCAN+rVV10": -1.15, "optB88-vdW": -0.9, "RPBE": 0.84, "range": "1.99 eV, 212% of their mean size (0.29 eV without RPBE)", "signs": "differ, but only by RPBE's"}, "clean": {"rev-vdW-DF2": -1.01, "r²SCAN+rVV10": -1.32, "optB88-vdW": -0.92, "RPBE": 0.49}}, "rise_of_the_top_from_the_clean_face_eV": {"rev-vdW-DF2": 0.15, "r²SCAN+rVV10": 0.17, "optB88-vdW": 0.02, "RPBE": 0.35, "range": "0.33 eV, 191% of their mean size (0.15 eV without RPBE)", "signs": "too near zero to tell"}, "rates": {"about": "By transition-state theory, at kT/h over the highest in free energy of the top and the two sides, with no tunnelling, diffusion or count of equivalent paths. Where two fragments meet, a constant is per site, and is to be multiplied by both coverages. The adsorbate's atoms vibrate harmonically on a rigid slab, with imaginary modes and those under 50 cm⁻¹ raised to that, which understates the entropy of what is loosely bound. They leave out the layer's own vibrations and the entropy of its arrangements. The products apart have no energy here, so no rise to them is counted.", "°C": [200, 300, 400], "forward": {"rev-vdW-DF2_zero_point_change_to_the_top_eV": -0.15, "rev-vdW-DF2_prefactor_over_the_top_at_300_°C_per_s": "5.3e+12", "log10_rate_constant_per_s": {"rev-vdW-DF2": [7.2, 8.2, 8.9], "r²SCAN+rVV10": [7.4, 8.4, 9.1], "optB88-vdW": [5.8, 7.0, 7.9], "RPBE": [5.1, 6.5, 7.5], "range": [2.3, 1.9, 1.6], "range_without_RPBE": [1.6, 1.4, 1.2]}}, "from_the_gas": {"about": "Of an ideal gas that is trapped at every collision, and then either leaves or takes this step, on 15 sites a nm². It assumes a free way to where the path begins, which may be a ready hole in the layer, so the real chance may be orders of magnitude lower.", "collisions_per_site_and_s_at_10_Pa": [10000.0, 9500.0, 8700.0], "log10_chance_per_collision_if_the_way_in_is_free": {"rev-vdW-DF2": [0.0, 0.0, 0.0], "r²SCAN+rVV10": [0.0, 0.0, 0.0], "optB88-vdW": [0.0, 0.0, 0.0], "RPBE": [-14.5, -12.9, -11.8], "range": [14.5, 12.9, 11.8], "range_without_RPBE": [0.0, 0.0, 0.0]}}}, "in_rev-vdW-DF2": {"apart": {"(CH3)2NNH2*": "N to 1 Rh (×2)", "H*": "H to 3 Rh"}, "along_the_path": {"before": {"eV_against_the_top_on_the_structures_mesh": -0.64, "parting_C6–H7_Å": 1.11, "bonded": "N to 1 Rh (×2)"}, "top": {"eV_against_the_top_on_the_structures_mesh": 0.0, "parting_C6–H7_Å": 1.48, "bonded": "N to 1 Rh (×2); C to 1 Rh; H to 1 Rh"}, "after": {"eV_against_the_top_on_the_structures_mesh": -0.68, "parting_C6–H7_Å": 2.4, "bonded": "N to 1 Rh (×2); C to 1 Rh; H to 3 Rh"}}, "at_the_top": {"bonds_to_the_slab_Å": {"N5–Rh(s)": [2.21], "C6–Rh(s)": [2.19], "H7–Rh(s)": [1.59], "N10–Rh(s)": [2.11]}, "own_bonds_Å": {"C1–N5": 1.48, "N5–C6": 1.48, "N5–N10": 1.46}, "bader_charge_e": 0.35, "bader_charges_e": {"C1": 0.27, "N5": -0.62, "C6": 0.15, "N10": -0.67}, "work_function_eV": {"the_layer_alone": 5.45, "with_it": 4.7}, "wavenumbers_cm-1": "807i 135 169 180 224 254 266 334 362 472 536 632 663 784 830 922 1002 1069 1113 1127 1204 1223 1288 1387 1408 1429 1440 1529 2020 2861 2923 3023 3053 3060 3093 3343", "to_the_nearest_spectators_Å": ["H12–Cl(l) 2.36", "H8–Cl(l) 2.59", "H2–Cl(l) 2.61"], "structure_Å": "C1 0.00 0.00 3.26; H2 0.96 0.53 3.15; H3 0.18 -1.08 3.26; H4 -0.51 0.30 4.19; N5 -0.86 0.32 2.09; C6 -2.18 -0.35 2.17; H7 -3.45 0.02 1.51; H8 -2.03 -1.42 2.33; H9 -2.72 0.06 3.05; N10 -1.13 1.75 2.01; H11 -0.31 2.27 2.36; H12 -1.99 2.01 2.54; Rh(s) -0.13 -0.12 0.05; Rh(s) -2.79 -0.19 0.07; Rh(s) -1.43 2.16 -0.04; Cl(l) -4.32 2.35 2.37; Cl(l) -3.46 -3.55 2.00; Cl(l) 2.54 2.27 2.01"}}, "doubts": ["The barrier to getting through the layer from the gas has no estimate here, and may be what limits this step."], "run_times": ["a search for a fragment's layers with the learned potential PET-MAD (80 atoms): 1,320 s on 16 vCPUs (AMD EPYC).", "anneals by molecular dynamics, and relaxations with a learned potential, and not DFT (70 atoms): 82 s on one shared H100.", "relaxations with a learned potential, and not DFT (70 atoms): 1 s on one shared H100.", "rev-vdW-DF2 relaxation of a slab in our DFT code, 4 runs (70 atoms): 43 to 54 s each on 16 vCPUs (AMD EPYC).", "rev-vdW-DF2 single point on a slab in our DFT code, with a search for lower electronic states, 4 runs (70 to 82 atoms): 23 to 1,002 s each on 16 vCPUs (AMD EPYC, Intel Xeon).", "a search for a fragment's poses with the learned potential PET-MAD (76 atoms): 372 s on 16 vCPUs (AMD EPYC).", "a search for a step's saddles with the learned potential PET-MAD, 2 runs (76 to 82 atoms): 1,349 to 1,858 s each on 16 vCPUs (AMD EPYC, Intel Xeon).", "a search for a fragment's poses among spectators with the learned potential PET-MAD (82 atoms): 497 s on 16 vCPUs (Intel Xeon).", "rev-vdW-DF2 search for a saddle and its ends in our DFT code, with the learned potential PET-MAD choosing the steps (82 atoms): 1,115 s on 16 vCPUs (Intel Xeon).", "r²SCAN+rVV10 single point on a slab in our DFT code, with a search for lower electronic states, 2 runs (70 to 82 atoms): 138 to 195 s each on 16 vCPUs (AMD EPYC).", "optB88-vdW single point on a slab in our DFT code, with a search for lower electronic states, 2 runs (70 to 82 atoms): 42 to 48 s each on 16 vCPUs (AMD EPYC).", "RPBE single point on a slab in our DFT code, with a search for lower electronic states, 2 runs (70 to 82 atoms): 34 to 51 s each on 16 vCPUs (AMD EPYC).", "rev-vdW-DF2 force constants of an adsorbate by finite differences in our DFT code, 2 runs (82 atoms): 584 to 1,629 s each on 16 vCPUs (AMD EPYC, Intel Xeon)."]}